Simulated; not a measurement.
{"formula": "Ni0.7Mg0.3Au2F8", "space_group": "P2_1/c", "property": "random alloy", "of": {"alloy": "Ni1-xMgxAu2F8", "x": 0.3}, "method": {"name": "r²SCAN+U (U = 2.4 eV on Ni) on a special quasirandom cell of 110 atoms, at 0 K and without the entropy of mixing; the gap is HSE06's without spin–orbit coupling, from that cell's highest filled level to its lowest empty one", "program": "The DFT code, and icet 4.0 for the arrangement", "known_error": "In our tests on 44 magnetic insulators of 3d metals, HSE06 missed the measured gap, mostly an edge of absorption, by 0.7 eV on average, and was usually too wide."}, "notes": ["The gap is that of one small arrangement, whose outermost levels may lie on a few atoms, so it can differ in a larger cell.", "In our tests two codes' mixing energies differed by up to 1.3 meV per atom, which here would be 0.07 eV in the interaction parameter.", "r²SCAN+U can choose the wrong magnetic order for an end member, or give one to a crystal that really has none.", "Spin–orbit coupling is left out, which may narrow the gap.", "The cell holds only 3 Mg atoms, so it is a rough stand-in for a random alloy.", "The distances are means over each shared site's 6 nearest atoms.", "The formation energy is relative to hcp Mg, Ni's fitted energy, fcc Au and F₂'s fitted energy."], "structure": {"cell": {"a": 5.479, "b": 5.521, "c": 10.688, "beta": 109.62}, "sites": [[{"Ni": 0.7, "Mg": 0.3}, "2a", 0, 0, 0], ["Au", "4e", 0.3691, 0.2065, 0.3364], ["F", "4e", 0.0686, 0.0985, 0.1904], ["F", "4e", 0.1649, 0.2067, 0.4562], ["F", "4e", 0.3265, 0.6872, 0.5194], ["F", "4e", 0.4312, 0.7005, 0.279]], "relaxed_in": "r²SCAN+U", "starting_structure": "one between the relaxed NiAu2F8 and MgAu2F8, both begun in the structure of NiAu2F8, which is a measured one from the Crystallography Open Database"}, "values": {"band_gap_eV": 3.91, "mixing_energy_meV_per_atom": 0.1, "interaction_parameter_eV_per_shared_site": 0.003, "formation_energy_eV_per_atom": -1.639, "net_spin_moment_μB_per_atom": null, "mean_sizes_of_spin_moments_in_atomic_spheres_μB": {"Ni": 1.74}, "density_g_per_cm3": 6.48, "volume_Å3_per_atom": 13.84, "volume_above_vegards_law_percent": 0.0, "mean_nearest_neighbour_distances_Å": {"Ni–F": 2.01, "Mg–F": 2.0}}, "ground_state": {"method": "r²SCAN+U", "program": "dft", "energy_above_hull_meV_per_atom": 0}, "notes_on_the_results": {"notes": ["The cell's spins were started in the antiferromagnetic order that was found for NiAu2F8. No other start was tried, so a lower state may exist, and a real alloy's spins may be disordered. The mixing energy is taken from each end member's own lowest state, which for MgAu2F8 has no moments.", "The cell's net moment of 0.02 μB per atom doesn't count as a value, since it depends on how this one arrangement shares the atoms between the two directions of spin.", "The structure is the supercell's average, in NiAu2F8's symmetry, and the atoms lie up to 0.04 Å from its sites. A learned potential took the relaxation's first steps, and DFT finished it."]}, "run_times": {"this_property": ["The learned potential PET-OMat, first guess at the structure, which DFT may not use (22 atoms): 14 s on 4 vCPUs (Intel Xeon).", "r²SCAN+U single point, 6 runs (22 atoms): from 9 s (36 k-points, light settings) to 23 s (36 k-points, spin-polarised) on 4 vCPUs (AMD EPYC), summing to 93 s.", "r²SCAN+U single point, 10 runs (spin-polarised): from 8 s (22 atoms, 36 k-points, light settings) to 32 s (22 atoms, 140 k-points) on 16 vCPUs (AMD EPYC), summing to 3.2 min.", "r²SCAN+U relaxation (22 atoms, 36 k-points, spin-polarised, 8 steps): 23 s on 16 vCPUs (AMD EPYC).", "r²SCAN+U single point with band energies, 4 runs (22 atoms, spin-polarised): from 15 s (24 k-points, bands at 16 k-points) to 59 s (140 k-points, bands at 142 k-points) on 16 vCPUs (AMD EPYC), summing to 2.4 min.", "r²SCAN+U+SOC single point with band energies (22 atoms, 24 k-points, bands at 16 k-points): 1.8 min on 16 vCPUs (AMD EPYC).", "The learned potential PET-MAD, first guess at the structure, which DFT may not use (22 atoms): 12 s on 4 vCPUs (AMD EPYC).", "r²SCAN single point (22 atoms, 36 k-points, spin-polarised): 20 s on 4 vCPUs (AMD EPYC).", "r²SCAN single point (22 atoms, 140 k-points): 14 s on 16 vCPUs (AMD EPYC).", "r²SCAN relaxation (22 atoms, 36 k-points, 6 steps): 11 s on 16 vCPUs (AMD EPYC).", "r²SCAN single point with band energies, 2 runs (22 atoms, 140 k-points): 14 s (bands at 52 k-points) and 18 s (bands at 95 k-points) on 16 vCPUs (AMD EPYC).", "The learned potential PET-OMat, relaxations of the shaken end members, with the choice of their supercell (110 atoms): 71 s on 4 vCPUs (AMD EPYC).", "icet and the learned potential PET-OMat, search for a special quasirandom structure, and its relaxation to start DFT from (110 atoms): 57 s on 4 vCPUs (AMD EPYC).", "r²SCAN+U relaxation (110 atoms, 8 k-points, spin-polarised, 6 steps): 4.4 min on 16 vCPUs (AMD EPYC).", "r²SCAN+U single point (110 atoms, 3×3×3 k-mesh, spin-polarised): 4.3 min on 16 vCPUs (AMD EPYC).", "r²SCAN+U single point with band energies, 4 runs (110 atoms, 3×3×3 k-mesh, spin-polarised): from 9.1 min (bands at 15 k-points) to 15 min (bands at 55 k-points) on 16 vCPUs (AMD EPYC), summing to 48 min.", "HSE06 single point with band energies (110 atoms, 4 k-points, bands at 3 k-points, spin-polarised): 7.5 min on 32 vCPUs (AMD EPYC).", "Together these used 22 vCPU-hours.", "Of these, the runs added for a random alloy's supercell (methods run: a learned potential, r²SCAN+U, r²SCAN, HSE06) used 21 vCPU-hours.", "A calculation may also rest on runs that weren't added for it.", "Its runs, timed or not, include those on its pure end members."]}}